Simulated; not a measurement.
{"step": "cyclo[CCCHCH(O)CHCH]* → cyclo[CCCHCCH(O)CH]* + H*", "face": "Ir(100)", "about": "Part of a network of reactions for the thermal atomic layer deposition of Ir on itself. The slab was cut from the crystal at rev-vdW-DF2's lattice (a = 3.859 Å), and is 7.7 Å thick, with its lowest 60% of atoms held. In rev-vdW-DF2 its surface energy is 22% above that of the lowest face that was tried, (111). In rev-vdW-DF2's tests of this slab with Cl, CO and an adatom, a finer k-mesh than the energies' moved an energy of adsorption by up to 0.009 eV (0.5%), a wider cell (where the site was the same) by 0.02 eV (0.9%), and more held layers by 0.06 eV (3.3%), where the percentages are of those energies' mean size. This face is as it was cut. A real clean Ir(100) takes on a denser, nearly hexagonal top layer, which many adsorbates undo, and which wasn't calculated.", "method": "Plane-wave PAW DFT in our DFT code. rev-vdW-DF2 made the structures and vibrations, from starts that learned potentials proposed, and r²SCAN+rVV10, optB88-vdW and RPBE are single points on those structures. optB88-vdW is close kin to rev-vdW-DF2, so their agreement shows little, and RPBE has no dispersion, so it binds large fragments too weakly. A star marks what is adsorbed. Each fragment is alone in its cell on a clean face, where a film that grows is crowded and rough. Energies are electronic, with no zero-point energy unless they say so. The slab is Ir80, with its lowest 48 atoms held, in a cell of 1.19 nm² by 25 Å, with a dipole correction. Its k-mesh is 2×2 shifted for structures and 3×3 shifted for energies, which are extrapolated from a Gaussian smearing of 0.2 eV. Each energy had a search for lower electronic states. rev-vdW-DF2's also tested for a magnet, and the other methods have spin only where it found one. Wavenumbers are with the slab held still, so by the reduced mass the stretch of a bond to one of its atoms is too low, by up to about half where that atom is much the lighter. Reactants and products are each at their lowest found, and apart, from runs that aren't among those timed here. Atoms count as bonded within 1.22 times the sum of their covalent radii plus 0.1 Å, and hollows of different stacking aren't told apart.", "search": "The learned potential PET-MAD began 18 scans and 40 guesses with the bonds half made, and refined the lowest, which it also tried at 24 other places. Another learned potential climbed from 32 copies of the lowest tops. DFT tried 1 of the lowest paths, and a lower one may exist. Moves between sites and conformers are taken to be faster than the step. One calculator jumped between all these structures, which is the likely cause of any warning on its trajectory's energy.", "known_errors": ["Against 15 barriers of small molecules on Ru, Rh, Ir and NiAl, derived from measurements (three are those of functionals that match molecular beams, one of them RPBE), the mean absolute error was 0.41 eV (46% of the mean size) in rev-vdW-DF2, 0.50 (55%) in r²SCAN+rVV10, 0.35 (39%) in optB88-vdW and 0.16 (18%) in RPBE. On average rev-vdW-DF2 put the 7 from the gas 0.56 eV (77%) too low, the 5 splittings on the surface 0.29 eV (31%) too low and the 3 recombinations 0.28 eV (22%) too high. In rev-vdW-DF2, 29 differences between them of over 0.2 eV (0.87 on average) were 58% off, and 86% had the right sign. So rev-vdW-DF2 missed our pass mark (0.2 eV and 25%, with differences under 50% off and 85% right in sign). RPBE met it. Trends between faces are barely tested. No measured case had a halogen, a precursor or a large ligand, or was on Mo or a silicide.", "A random 162 steps were searched again on PET-MAD alone, about three times as hard and from another seed. In rev-vdW-DF2 its top was over 0.1 eV lower (about 14% of a typical barrier) in 24, and that much higher in 11. Only 10 of the lower ones were converged saddles that lead to the products, and those were at most 0.5 eV lower.", "As a test of the program alone, VASP made r²SCAN+rVV10 single points on the same structures for 1099 steps of smaller fragments without spin. Its barriers differed from our DFT code's by a mean 0.004 eV (0.6% of their mean size), and by at most 0.03."], "outcome": "The top is a saddle that was converged on DFT's forces, with a negative curvature along its mode. DFT relaxations from its two sides gave the structures before and after it. Those could stop at 0.05 eV/Å, so either may be a shelf and no true minimum.", "top_above_the_reactants_eV": {"rev-vdW-DF2": 1.4, "r²SCAN+rVV10": 1.46, "optB88-vdW": 1.5, "RPBE": 1.5, "range": "0.10 eV, 7% of their mean size (0.10 eV without RPBE)"}, "reaction_energy_eV": {"rev-vdW-DF2": 0.94, "r²SCAN+rVV10": 0.93, "optB88-vdW": 1.04, "RPBE": 1.04, "range": "0.11 eV, 11% of their mean size (0.11 eV without RPBE)", "signs": "agree"}, "rates": {"about": "By transition-state theory, at kT/h over the highest in free energy of the top and the two sides, with no tunnelling, diffusion or count of equivalent paths. Where two fragments meet, a constant is per site, and is to be multiplied by both coverages. The adsorbate's atoms vibrate harmonically on a rigid slab, with imaginary modes and those under 50 cm⁻¹ raised to that, which understates the entropy of what is loosely bound.", "°C": [200, 300, 400], "forward": {"rev-vdW-DF2_zero_point_change_to_the_top_eV": -0.2, "rev-vdW-DF2_prefactor_over_the_top_at_300_°C_per_s": "1.0e+13", "log10_rate_constant_per_s": {"rev-vdW-DF2": [0.1, 2.4, 4.1], "r²SCAN+rVV10": [-0.4, 2.0, 3.7], "optB88-vdW": [-0.9, 1.6, 3.4], "RPBE": [-0.9, 1.6, 3.4], "range": [1.0, 0.8, 0.7], "range_without_RPBE": [1.0, 0.8, 0.7]}}, "backward": {"rev-vdW-DF2_zero_point_change_to_the_top_eV": -0.01, "rev-vdW-DF2_prefactor_over_the_top_at_300_°C_per_s": "9.9e+12", "log10_rate_constant_per_s": {"rev-vdW-DF2": [8.1, 9.0, 9.6], "r²SCAN+rVV10": [7.5, 8.5, 9.2], "optB88-vdW": [8.2, 9.1, 9.7], "RPBE": [8.2, 9.1, 9.7], "range": [0.7, 0.6, 0.5], "range_without_RPBE": [0.7, 0.6, 0.5]}}}, "in_rev-vdW-DF2": {"apart": {"cyclo[CCCHCH(O)CHCH]*": "O to 1 Ir; C to 1 Ir (×3); C to 2 Ir (×2)", "H*": "H to 2 Ir", "cyclo[CCCHCCH(O)CH]*": "O to 1 Ir; C to 2 Ir (×3); C to 1 Ir (×2)"}, "along_the_path": {"before": {"eV_against_the_top_on_the_structures_mesh": -1.41, "parting_C10–H11_Å": 1.1, "bonded": "O to 1 Ir; C to 1 Ir (×3); C to 2 Ir (×2)"}, "top": {"eV_against_the_top_on_the_structures_mesh": 0.0, "parting_C10–H11_Å": 1.69, "bonded": "O to 1 Ir; C to 1 Ir (×2); C to 2 Ir (×3); H to 1 Ir"}, "after": {"eV_against_the_top_on_the_structures_mesh": -0.59, "parting_C10–H11_Å": 3.03, "bonded": "O to 1 Ir; C to 1 Ir (×2); C to 2 Ir (×3); H to 2 Ir"}}, "at_the_top": {"bonds_to_the_slab_Å": {"O1–Ir(s)": [1.98], "C4–Ir(s)": [2.1], "C6–Ir(s)": [2.12, 2.21], "C7–Ir(s)": [2.08, 2.13], "C8–Ir(s)": [2.07], "C10–Ir(s)": [2.11, 2.25], "H11–Ir(s)": [1.66]}, "own_bonds_Å": {"O1–C2": 1.4, "C2–C4": 1.56, "C4–C6": 1.46, "C6–C7": 1.46, "C7–C8": 1.5, "C2–C10": 1.53, "C8–C10": 1.48}, "bader_charge_e": -0.94, "bader_charges_e": {"O1": -0.92, "C2": 0.56, "C4": -0.1, "C6": -0.2, "C7": -0.22, "C8": -0.09, "C10": -0.2}, "work_function_eV": {"clean": 5.81, "with_it": 5.2}, "d_band_centre_of_the_bonded_atoms_when_clean_eV": -2.02, "largest_move_of_a_slab_atom_Å": 0.3, "wavenumbers_cm-1": "895i 170 223 249 385 415 422 443 474 483 510 537 544 626 668 777 799 840 852 871 919 984 1025 1102 1129 1155 1219 1251 1268 1868 2854 3046 3047", "structure_Å": "O1 0.00 0.00 2.03; C2 -0.74 1.14 2.39; H3 -0.89 1.07 3.49; C4 0.07 2.43 2.05; H5 1.03 2.52 2.57; C6 -0.62 3.61 1.53; C7 -2.08 3.66 1.54; C8 -2.86 2.47 2.01; H9 -3.88 2.55 2.41; C10 -2.12 1.22 1.74; H11 -2.88 -0.28 1.92; Ir(s) 0.21 -0.39 0.11; Ir(s) 0.25 2.32 -0.04; Ir(s) 0.15 5.03 0.15; Ir(s) -2.55 2.29 -0.03; Ir(s) -2.62 5.10 0.14; Ir(s) -2.66 -0.41 0.28"}}, "run_times": ["a search for a fragment's poses with the learned potential PET-MAD (91 atoms): 567 s on 16 vCPUs (AMD EPYC).", "a search for a step's saddles with the learned potential PET-MAD (91 atoms): 1,161 s on 16 vCPUs (Intel Xeon).", "rev-vdW-DF2 search for a saddle and its ends in our DFT code, with the learned potential PET-MAD choosing the steps (91 atoms): 1,107 s on 16 vCPUs (Intel Xeon).", "rev-vdW-DF2 relaxation of a slab in our DFT code (80 atoms): 58 s on 16 vCPUs (Intel Xeon).", "rev-vdW-DF2 single point on a slab in our DFT code, with a search for lower electronic states, 3 runs (80 to 91 atoms): 29 to 1,144 s each on 16 vCPUs (AMD EPYC, Intel Xeon).", "r²SCAN+rVV10 single point on a slab in our DFT code, with a search for lower electronic states, 2 runs (80 to 91 atoms): 193 to 573 s each on 16 vCPUs (AMD EPYC, Intel Xeon).", "optB88-vdW single point on a slab in our DFT code, with a search for lower electronic states, 2 runs (80 to 91 atoms): 49 to 228 s each on 16 vCPUs (AMD EPYC, Intel Xeon).", "RPBE single point on a slab in our DFT code, with a search for lower electronic states, 2 runs (80 to 91 atoms): 56 s each on 16 vCPUs (AMD EPYC).", "searches for saddles and their ends with a learned potential, and not DFT (91 atoms): 15 s on one shared H100.", "rev-vdW-DF2 force constants of an adsorbate by finite differences in our DFT code, 2 runs (91 atoms): 860 to 1,068 s each on 16 vCPUs (AMD EPYC, Intel Xeon)."]}